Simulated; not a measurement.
{"material": "amorphous SiO₂/largely crystalline HfO₂ with an oxide layer of 75% Ca and 25% Ti", "family": "dipole layers between amorphous silica and largely crystalline hafnia", "design": {"dopant": "Ti", "codopant": "Ca", "share": 75}, "added_cations_1e14_per_cm2": {"Ca": 5.44, "Ti": 1.81}, "method": "Learned potentials made this structure. NEP89 quenched the two films, and PET-MAD relaxed them, and then, with every mass set to 25 u, melted the middle of the stack at 5000 K, held it at 3200 K for 4.5 ps, cooled it to 1400 K in 9 ps and then to 100 K, and relaxed it. r²SCAN at 500 eV (PAW, Γ point, dipole correction) then relaxed it for up to 12 steps, towards 0.12 eV/Å. Atoms tagged 0 stayed where the potentials put them, and those tagged 2 moved as one body. The undoped stacks' and crystalline oxides' values were calculated beforehand in the DFT code, with the same PAW files. A threshold shift is the vacuum step of a blank, which is the same stack with a layer of HfO₂, less this stack's.", "check_against_measurements": "This method missed its check: for six elements, differences between mean shifts were 0.32 V off, where 0.25 was allowed and predicting no change gives 0.44. That supports a large change's direction, and not its size. The other quantities are unchecked. No measured shift was compared for Ca. Measured with Ti alone, in other stacks: about +0.25 V for 1 nm of its oxide (Maeng et al., Applied Physics Letters 96, 082905, 2010).", "limits": "There is no silicon channel, gate metal or fixed charge, and the layer was put at the interface by hand. The potentials have no explicit long-range electrostatics. PET-MAD's energies favour large dipoles more than r²SCAN's do, so it probably exaggerates differences between layers. The slab's free faces can set its gap. The melt's height is fixed by an assumed volume for each oxide, which the added thickness mostly repeats.", "note": "This is one small glass. Its step scatters from glass to glass by 0.6 to 1.2 V, depending on the layer, so only the mean of many is a prediction. A state's shares are as the DFT code divides it among the atoms, and another division would give other shares.", "zero_of_the_shifts": "The blank only adds HfO₂ to HfO₂, which should shift nothing, yet its vacuum step lies 0.26 ± 0.05 V from that of the stack with no layer, for an unknown cause. So the zero of these shifts is unsure by about that much, and those from the blank were mostly more negative than the measured ones.", "threshold_shift_of_all_cells_V": {"mean": -0.563, "standard_error": 0.072, "cells": 128, "mean_from_the_stack_with_no_layer": -0.298}, "r2SCAN": {"vacuum_step_hafnia_less_silica_eV": -2.9, "slab_gap_eV": 1.425, "highest_filled_state_shares": {"O": 0.93, "Si": 0.07, "Hf": 0.0, "Ca": 0.0, "Ti": 0.0}, "lowest_empty_state_shares": {"O": 0.23, "Si": 0.0, "Hf": 0.06, "Ca": 0.0, "Ti": 0.71}, "threshold_shift_V": 1.477, "largest_force_left_eV_per_angstrom": 0.117, "dopants": {"Ca": {"effective_coordination_number": 4.51, "oxygen_bond_angstrom": 2.333, "share_of_its_oxygens_on_Si": 0.81, "share_of_its_oxygens_on_Hf": 0.43}, "Ti": {"effective_coordination_number": 4.31, "oxygen_bond_angstrom": 1.853, "share_of_its_oxygens_on_Si": 0.22, "share_of_its_oxygens_on_Hf": 0.78}}, "Si_O_Si_bridges": 39, "oxygens_on_one_Si": 18, "O_O_bonds": 0}, "structure_from_the_learned_potentials": {"cell_angstrom": [10.5, 10.5, 29.0], "elements": "O O Si O O O O O O Si Si O Si Si Si O O O Si O O O Si O O O Si Si O O Si O O O Si O Si O O Si O O O O O Si O Si O Si Si O O Si Si Si O O O O O Si O O O O Si Si O O O O Hf Hf O Hf O O Hf O Hf O O Hf Hf O Hf O Hf O O O O O O Hf O O O O O Hf O Hf O O Hf Hf O O Hf O O O O O O O O O Hf O O O O Hf O O Hf Hf Hf O O Hf O Hf Hf O O O O O Hf O O Ca O Ca Ca O O O Ti Ca Ca O O O Ca O Ti O", "tags": "100001000111110101000100000111101001000111011101100111001001000100101010111212121111222121222211111122111121212122212122121122121111222222221122111111111111111111", "positions_angstrom": [[5.925, 4.934, 12.755], [2.27, 1.735, 8.522], [4.449, 5.534, 6.324], [8.019, 7.15, 5.331], [8.524, 3.012, 6.556], [0.685, 5.937, 11.986], [5.318, 6.712, 5.583], [0.569, 9.319, 8.771], [6.514, 10.289, 7.822], [2.702, 0.708, 9.753], [10.256, 6.34, 13.267], [5.725, 8.641, 9.771], [2.647, 0.522, 14.662], [7.337, 9.194, 16.378], [6.81, 8.898, 8.639], [10.182, 8.008, 13.365], [5.598, 1.404, 5.958], [8.33, 9.057, 9.278], [6.651, 0.181, 6.223], [6.735, 7.722, 7.529], [9.37, 0.597, 7.975], [7.753, 1.982, 13.949], [8.494, 4.187, 7.668], [1.124, 5.967, 8.447], [9.398, 8.479, 7.022], [2.342, 7.92, 7.3], [1.857, 1.486, 6.934], [0.79, 4.367, 8.613], [5.221, 4.428, 10.295], [1.23, 4.081, 10.186], [7.784, 1.088, 12.562], [7.057, 4.287, 8.369], [7.568, 4.556, 14.842], [2.818, 5.676, 6.23], [5.484, 4.293, 8.713], [3.305, 1.401, 15.892], [4.62, 2.615, 6.456], [8.17, 0.663, 5.787], [8.886, 5.684, 7.252], [5.51, 8.253, 11.312], [8.568, 6.146, 13.046], [4.741, 6.838, 11.419], [1.88, 10.378, 6.702], [0.347, 5.75, 14.627], [8.593, 10.229, 12.994], [1.579, 4.563, 11.731], [4.791, 5.529, 7.919], [4.754, 5.236, 11.61], [3.766, 0.916, 13.396], [1.972, 9.331, 7.935], [1.638, 6.504, 6.98], [1.491, 3.698, 7.43], [1.457, 0.568, 10.79], [7.097, 5.595, 13.713], [9.27, 1.555, 6.652], [6.573, 7.714, 5.909], [1.033, 3.403, 12.659], [0.367, 1.914, 6.375], [4.869, 4.063, 5.724], [8.556, 1.751, 11.38], [4.868, 2.918, 8.058], [9.285, 6.987, 6.37], [3.149, 9.836, 8.927], [6.904, 8.309, 12.062], [9.59, 3.572, 8.696], [6.321, 9.27, 5.437], [4.575, 0.457, 12.04], [9.541, 9.507, 8.278], [4.012, 1.116, 10.68], [3.066, 2.214, 6.136], [3.208, 4.823, 11.951], [0.346, 6.641, 5.978], [6.454, 1.689, 18.33], [8.313, 4.068, 19.588], [6.243, 8.084, 16.915], [3.089, 0.712, 22.132], [6.669, 0.373, 19.993], [8.339, 9.804, 21.653], [4.892, 9.594, 19.594], [6.588, 7.399, 23.666], [10.321, 1.866, 18.086], [6.476, 3.123, 19.819], [8.067, 5.16, 17.962], [8.323, 9.439, 19.533], [10.089, 5.96, 22.143], [3.085, 4.585, 23.616], [8.342, 3.295, 23.239], [10.214, 8.373, 20.04], [4.84, 8.546, 23.237], [3.27, 8.448, 19.241], [1.34, 7.076, 21.85], [4.838, 1.83, 21.846], [4.839, 7.078, 21.848], [3.087, 9.836, 23.6], [3.095, 7.048, 16.202], [1.357, 9.63, 19.443], [2.709, 9.416, 14.784], [8.668, 8.587, 15.655], [1.076, 8.176, 17.946], [9.991, 0.344, 19.676], [10.087, 7.398, 23.666], [3.089, 5.959, 22.143], [1.379, 0.456, 17.926], [4.788, 4.311, 19.54], [1.188, 5.734, 18.111], [3.066, 0.42, 19.942], [6.588, 5.962, 22.14], [8.081, 8.396, 13.682], [10.093, 2.145, 23.659], [6.773, 2.229, 16.373], [8.339, 8.549, 23.238], [1.509, 3.011, 17.756], [8.344, 4.554, 21.66], [1.343, 1.829, 21.841], [1.334, 9.801, 21.652], [6.126, 0.876, 12.376], [6.591, 9.841, 23.609], [6.492, 8.333, 19.605], [4.844, 9.802, 21.654], [10.094, 4.588, 23.617], [2.944, 6.801, 18.098], [3.089, 2.142, 23.666], [6.602, 5.626, 20.066], [4.797, 2.916, 17.965], [4.835, 4.552, 21.66], [4.838, 3.295, 23.241], [10.023, 5.671, 20.024], [6.59, 4.588, 23.611], [3.142, 1.693, 18.115], [6.764, 6.655, 18.308], [1.423, 4.286, 19.526], [3.063, 5.659, 19.985], [8.338, 7.078, 21.848], [10.091, 0.71, 22.133], [6.589, 2.148, 23.662], [1.339, 8.545, 23.237], [6.589, 0.713, 22.134], [3.092, 7.396, 23.669], [10.088, 9.839, 23.608], [8.34, 1.829, 21.846], [4.848, 5.843, 18.114], [7.715, 10.233, 17.625], [1.342, 3.294, 23.239], [1.339, 4.55, 21.658], [9.767, 2.542, 16.148], [10.371, 2.165, 10.358], [10.258, 3.152, 19.675], [1.044, 3.333, 14.862], [4.686, 8.125, 15.105], [4.848, 0.32, 18.017], [6.561, 6.985, 14.319], [4.484, 9.332, 12.002], [8.115, 2.928, 15.455], [1.093, 7.877, 15.554], [0.416, 10.199, 12.6], [3.079, 3.107, 19.731], [8.368, 2.332, 18.425], [8.61, 7.748, 18.275], [5.541, 1.297, 14.831], [1.188, 1.021, 14.252], [10.234, 7.046, 18.775], [6.525, 9.769, 15.05]]}, "structure_after_r2SCAN": {"cell_angstrom": [10.5, 10.5, 29.0], "elements": "O O Si O O O O O O Si Si O Si Si Si O O O Si O O O Si O O O Si Si O O Si O O O Si O Si O O Si O O O O O Si O Si O Si Si O O Si Si Si O O O O O Si O O O O Si Si O O O O Hf Hf O Hf O O Hf O Hf O O Hf Hf O Hf O Hf O O O O O O Hf O O O O O Hf O Hf O O Hf Hf O O Hf O O O O O O O O O Hf O O O O Hf O O Hf Hf Hf O O Hf O Hf Hf O O O O O Hf O O Ca O Ca Ca O O O Ti Ca Ca O O O Ca O Ti O", "tags": "100001000111110101000100000111101001000111011101100111001001000100101010111212121111222121222211111122111121212122212122121122121111222222221122111111111111111111", "positions_angstrom": [[5.778, 4.7, 12.754], [2.27, 1.735, 8.522], [4.449, 5.534, 6.324], [8.019, 7.15, 5.331], [8.524, 3.012, 6.556], [0.546, 5.746, 11.946], [5.318, 6.712, 5.583], [0.569, 9.319, 8.771], [6.514, 10.289, 7.822], [2.702, 0.701, 9.747], [10.086, 6.094, 13.208], [5.687, 8.595, 9.723], [2.542, 0.222, 14.546], [7.099, 8.708, 16.312], [6.81, 8.898, 8.639], [10.008, 7.761, 13.299], [5.598, 1.404, 5.958], [8.328, 9.066, 9.284], [6.651, 0.181, 6.223], [6.735, 7.722, 7.529], [9.37, 0.597, 7.975], [7.673, 1.994, 13.976], [8.494, 4.187, 7.668], [1.124, 5.967, 8.447], [9.398, 8.479, 7.022], [2.342, 7.92, 7.3], [1.857, 1.486, 6.934], [0.79, 4.362, 8.587], [5.182, 4.358, 10.283], [1.222, 3.992, 10.144], [7.768, 0.947, 12.709], [7.057, 4.287, 8.369], [7.268, 4.461, 14.971], [2.818, 5.676, 6.23], [5.484, 4.293, 8.713], [3.218, 0.954, 15.854], [4.62, 2.615, 6.456], [8.17, 0.663, 5.787], [8.886, 5.684, 7.252], [5.521, 8.147, 11.25], [8.42, 5.818, 13.011], [4.76, 6.734, 11.418], [1.88, 10.378, 6.702], [0.162, 5.5, 14.575], [8.426, 10.082, 13.317], [1.52, 4.431, 11.698], [4.791, 5.529, 7.919], [4.681, 5.132, 11.594], [3.691, 0.712, 13.353], [1.972, 9.331, 7.935], [1.638, 6.504, 6.98], [1.477, 3.706, 7.397], [1.453, 0.559, 10.771], [6.935, 5.382, 13.697], [9.27, 1.555, 6.652], [6.573, 7.714, 5.909], [1.013, 3.242, 12.612], [0.367, 1.914, 6.375], [4.869, 4.063, 5.724], [8.815, 1.339, 11.584], [4.868, 2.918, 8.058], [9.285, 6.987, 6.37], [3.149, 9.836, 8.927], [6.966, 8.196, 11.91], [9.59, 3.572, 8.696], [6.321, 9.27, 5.437], [4.569, 0.341, 12.009], [9.541, 9.507, 8.278], [4.027, 1.064, 10.681], [3.066, 2.214, 6.136], [3.127, 4.778, 11.933], [0.346, 6.641, 5.978], [6.278, 1.093, 18.25], [8.124, 3.444, 19.451], [6.041, 7.542, 16.804], [2.896, 0.06, 21.99], [6.466, -0.266, 19.892], [8.146, 9.152, 21.511], [4.708, 8.965, 19.452], [6.394, 6.747, 23.524], [10.143, 1.301, 17.947], [6.285, 2.507, 19.732], [7.794, 4.421, 17.739], [8.125, 8.792, 19.418], [9.895, 5.308, 22.001], [2.892, 3.934, 23.474], [8.149, 2.643, 23.097], [10.029, 7.745, 19.908], [4.647, 7.895, 23.095], [3.082, 7.838, 19.09], [1.147, 6.424, 21.708], [4.644, 1.179, 21.704], [4.646, 6.426, 21.706], [2.894, 9.184, 23.458], [2.918, 6.669, 16.061], [1.16, 9.04, 19.3], [2.548, 9.113, 14.602], [8.458, 8.156, 15.62], [0.876, 7.608, 17.807], [9.821, -0.282, 19.567], [9.894, 6.746, 23.524], [2.896, 5.307, 22.001], [1.184, -0.13, 17.779], [4.603, 3.713, 19.397], [1.027, 5.144, 17.954], [2.869, -0.209, 19.812], [6.395, 5.31, 21.998], [7.976, 8.159, 13.622], [9.9, 1.494, 23.517], [6.642, 1.873, 16.378], [8.146, 7.898, 23.096], [1.352, 2.433, 17.64], [8.151, 3.902, 21.518], [1.15, 1.178, 21.699], [1.141, 9.15, 21.51], [6.119, 0.789, 12.394], [6.398, 9.19, 23.467], [6.296, 7.692, 19.453], [4.651, 9.151, 21.512], [9.9, 3.936, 23.475], [2.762, 6.234, 17.911], [2.896, 1.49, 23.524], [6.44, 5.014, 19.892], [4.616, 2.333, 17.87], [4.641, 3.9, 21.518], [4.645, 2.643, 23.099], [9.819, 5.045, 19.859], [6.396, 3.937, 23.469], [2.968, 1.108, 17.998], [6.564, 6.025, 18.109], [1.256, 3.69, 19.376], [2.883, 5.054, 19.843], [8.144, 6.427, 21.706], [9.898, 0.059, 21.991], [6.396, 1.496, 23.52], [1.146, 7.894, 23.095], [6.396, 0.061, 21.992], [2.898, 6.744, 23.527], [9.895, 9.188, 23.466], [8.147, 1.178, 21.704], [4.644, 5.25, 17.949], [7.515, 9.673, 17.594], [1.148, 2.642, 23.097], [1.146, 3.898, 21.516], [9.567, 2.289, 16.158], [10.35, 2.075, 10.234], [10.094, 2.552, 19.537], [0.824, 3.086, 14.791], [4.475, 7.827, 14.961], [4.675, -0.272, 17.91], [6.384, 6.83, 14.128], [4.523, 9.222, 11.975], [7.909, 2.838, 15.604], [0.938, 7.62, 15.42], [0.15, 10.231, 12.46], [2.9, 2.501, 19.627], [8.199, 1.668, 18.402], [8.412, 7.084, 18.16], [5.438, 1.017, 14.808], [1.096, 0.809, 14.201], [10.064, 6.445, 18.628], [6.277, 9.441, 15.097]]}, "run_times": ["melt and quench of 2 cells with the learned potential PET-MAD, 64 runs (162 atoms): 3,599 to 6,695 s each on 4 vCPUs (AMD EPYC, Intel Xeon).", "r²SCAN relaxation, 128 runs (162 atoms): 122 to 796 s each on 16 vCPUs (AMD EPYC, Intel Xeon).", "HSE06 single point, 4 runs (162 atoms): 448 to 781 s each on 16 vCPUs (AMD EPYC, Intel Xeon)."]}